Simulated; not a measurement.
{"series": "Capture at the (+1/0) level of N_i in 4H-SiC, alone and with a neighbouring defect", "what_changes": "the neighbour", "about": "These values are gathered from the members' own records, and the series may have further members that aren't given here. A pair of members is compared in the methods that have both. The methods disagree on it if two put it in opposite orders, each by more than any stated margin, and it's otherwise too close to tell if one is within that margin. Signs are counted likewise. A percentage is null where the mean size is within the margin. Agreement between methods doesn't show that they're right.", "quantities": [{"quantity": "the level above the valence band, in eV", "methods_and_checks": ["DFT, in supercells of 120 to 224 sites, with the screened hybrid HSE06, r²SCAN with 1/ε∞ of exact exchange (DD-r²SCAN), the middle-range hybrid HISS and plain r²SCAN. Each has its own band edges and its own curves, along the line between the two charges' minima. A small v is a vacancy. HSE06's levels passed their lab check, missing 55 measured ones, mostly in Si, Ge and GaN, by 0.13 eV on average (10% of the gap), while HISS's and r²SCAN's failed it. HSE06's differences within a host missed by 0.14 eV, nearly their own mean size, its only three in oxides were about 0.4 eV too shallow, and no gate oxide or silicon nitride was checked."], "members": [{"member": "N_i", "HSE06": 0.96, "DD-r²SCAN": 0.99, "HISS": 1.12, "r²SCAN": 0.58}, {"member": "H_i–N_i", "HSE06": 0.62, "DD-r²SCAN": 0.76, "HISS": 0.8, "r²SCAN": 0.32}, {"member": "N_i–N_i", "note": "+1 is never the stable charge.", "HSE06": 1.21, "DD-r²SCAN": 1.37, "HISS": 1.38, "r²SCAN": 0.94}, {"member": "P_C–N_i", "note": "It lies on the quasi-cubic site of C. Its own record has further notes. At the charge +1 the two parts aren't bonded to each other, but lie on opposite sides of one Si. At the charge 0 the two parts aren't bonded to each other, but lie on opposite sides of one Si.", "HSE06": 0.89, "DD-r²SCAN": 1.12, "HISS": 1.27, "r²SCAN": 0.58}, {"member": "Ge_Si–N_i", "note": "It lies on the quasi-cubic site of Si. Its own record has further notes.", "HSE06": 0.99, "DD-r²SCAN": 1.02, "HISS": 1.15, "r²SCAN": 0.6}, {"member": "As_Si–N_i", "note": "It lies on the quasi-cubic site of Si. Its own record has further notes.", "HSE06": 1.7, "DD-r²SCAN": 1.92, "HISS": 2.1, "r²SCAN": 1.36}], "agreement": {"margin": 0.03, "all methods": {"on_each_member's_sign": {"agree": 6, "disagree": 0}, "on_each_pair's_order": {"agree": 12, "too_close_to_tell": 1}}, "DD-r²SCAN against HSE06": {"on_each_member's_sign": {"agree": 6, "disagree": 0}, "on_each_pair's_order": {"agree": 12, "too_close_to_tell": 1}, "mean_difference": 0.135, "mean_absolute_difference_as_percent_of_the_mean_size": 12.7, "mean_absolute_difference_in_changes_between_members_as_percent_of_their_mean_size": 24.9}, "HISS against HSE06": {"on_each_member's_sign": {"agree": 6, "disagree": 0}, "on_each_pair's_order": {"agree": 12, "too_close_to_tell": 1}, "mean_difference": 0.242, "mean_absolute_difference_as_percent_of_the_mean_size": 22.8, "mean_absolute_difference_in_changes_between_members_as_percent_of_their_mean_size": 29.3}, "r²SCAN against HSE06": {"on_each_member's_sign": {"agree": 6, "disagree": 0}, "on_each_pair's_order": {"agree": 12, "disagree": 0, "too_close_to_tell": 3}, "mean_difference": -0.332, "mean_absolute_difference_as_percent_of_the_mean_size": 31.2, "mean_absolute_difference_in_changes_between_members_as_percent_of_their_mean_size": 13.6}}}, {"quantity": "the mean of the two charges' relaxation energies, in eV", "methods_and_checks": ["DFT, in supercells of 120 to 224 sites, with the screened hybrid HSE06, r²SCAN with 1/ε∞ of exact exchange (DD-r²SCAN), the middle-range hybrid HISS and plain r²SCAN. Each has its own band edges and its own curves, along the line between the two charges' minima. A small v is a vacancy. These missed their lab check: 20 in HSE06, mostly in GaN, were too large by 0.17 eV on average (53% of their mean), as an offset and not a factor, though changes within a host were good to 28%."], "members": [{"member": "N_i", "HSE06": 0.47, "DD-r²SCAN": 0.47, "HISS": 0.52, "r²SCAN": 0.41}, {"member": "H_i–N_i", "HSE06": 0.5, "DD-r²SCAN": 0.5, "HISS": 0.56, "r²SCAN": 0.43}, {"member": "N_i–N_i", "note": "+1 is never the stable charge.", "HSE06": 0.51, "DD-r²SCAN": 0.5, "HISS": 0.54, "r²SCAN": 0.46}, {"member": "P_C–N_i", "note": "It lies on the quasi-cubic site of C. Its own record has further notes. At the charge +1 the two parts aren't bonded to each other, but lie on opposite sides of one Si. At the charge 0 the two parts aren't bonded to each other, but lie on opposite sides of one Si.", "HSE06": 1.26, "DD-r²SCAN": 1.31, "HISS": 1.41, "r²SCAN": 1.2}, {"member": "Ge_Si–N_i", "note": "It lies on the quasi-cubic site of Si. Its own record has further notes.", "HSE06": 0.45, "DD-r²SCAN": 0.45, "HISS": 0.5, "r²SCAN": 0.39}, {"member": "As_Si–N_i", "note": "It lies on the quasi-cubic site of Si. Its own record has further notes.", "HSE06": 0.82, "DD-r²SCAN": 0.86, "HISS": 0.9, "r²SCAN": 0.8}], "agreement": {"margin": 0.03, "all methods": {"on_each_member's_sign": {"agree": 6, "disagree": 0}, "on_each_pair's_order": {"agree": 11, "disagree": 0, "too_close_to_tell": 4}}, "DD-r²SCAN against HSE06": {"on_each_member's_sign": {"agree": 6, "disagree": 0}, "on_each_pair's_order": {"agree": 11, "disagree": 0, "too_close_to_tell": 4}, "mean_difference": 0.0133, "mean_absolute_difference_as_percent_of_the_mean_size": 2.5, "mean_absolute_difference_in_changes_between_members_as_percent_of_their_mean_size": 8.2}, "HISS against HSE06": {"on_each_member's_sign": {"agree": 6, "disagree": 0}, "on_each_pair's_order": {"agree": 11, "disagree": 0, "too_close_to_tell": 4}, "mean_difference": 0.07, "mean_absolute_difference_as_percent_of_the_mean_size": 10.5, "mean_absolute_difference_in_changes_between_members_as_percent_of_their_mean_size": 13.7}, "r²SCAN against HSE06": {"on_each_member's_sign": {"agree": 6, "disagree": 0}, "on_each_pair's_order": {"agree": 12, "disagree": 0, "too_close_to_tell": 3}, "mean_difference": -0.0533, "mean_absolute_difference_as_percent_of_the_mean_size": 8.0, "mean_absolute_difference_in_changes_between_members_as_percent_of_their_mean_size": 5.5}}}, {"quantity": "the classical barrier to capturing an electron, in eV, where the level is in the gap and the curves give one under 2.5", "methods_and_checks": ["DFT, in supercells of 120 to 224 sites, with the screened hybrid HSE06, r²SCAN with 1/ε∞ of exact exchange (DD-r²SCAN), the middle-range hybrid HISS and plain r²SCAN. Each has its own band edges and its own curves, along the line between the two charges' minima. A small v is a vacancy. These missed their lab check: half of 16 in HSE06 were 0.12 to 2.3 eV where the measured activation energy is under 0.09, so a high one doesn't show that the real capture is slow."], "members": [{"member": "N_i", "note": "DD-r²SCAN's and HISS's rest on an extended curve."}, {"member": "H_i–N_i"}, {"member": "N_i–N_i", "note": "+1 is never the stable charge."}, {"member": "P_C–N_i", "note": "It lies on the quasi-cubic site of C. Its own record has further notes. At the charge +1 the two parts aren't bonded to each other, but lie on opposite sides of one Si. At the charge 0 the two parts aren't bonded to each other, but lie on opposite sides of one Si. HSE06's is not found, as the level stops moving."}, {"member": "Ge_Si–N_i", "note": "It lies on the quasi-cubic site of Si. Its own record has further notes. DD-r²SCAN's and HISS's rest on an extended curve."}, {"member": "As_Si–N_i", "note": "It lies on the quasi-cubic site of Si. Its own record has further notes. HSE06's is not found, as the level stops moving."}]}, {"quantity": "the classical barrier to capturing a hole, in eV, where the level is in the gap and the curves give one under 2.5", "methods_and_checks": ["DFT, in supercells of 120 to 224 sites, with the screened hybrid HSE06, r²SCAN with 1/ε∞ of exact exchange (DD-r²SCAN), the middle-range hybrid HISS and plain r²SCAN. Each has its own band edges and its own curves, along the line between the two charges' minima. A small v is a vacancy. These missed their lab check: half of 16 in HSE06 were 0.12 to 2.3 eV where the measured activation energy is under 0.09, so a high one doesn't show that the real capture is slow."], "members": [{"member": "N_i", "r²SCAN": 0.03}, {"member": "H_i–N_i", "HSE06": 0.01, "DD-r²SCAN": 0.04, "HISS": 0.03, "r²SCAN": 0.01}, {"member": "N_i–N_i", "note": "+1 is never the stable charge. HSE06's rests on an extended curve."}, {"member": "P_C–N_i", "note": "It lies on the quasi-cubic site of C. Its own record has further notes. At the charge +1 the two parts aren't bonded to each other, but lie on opposite sides of one Si. At the charge 0 the two parts aren't bonded to each other, but lie on opposite sides of one Si.", "HSE06": 0.05, "r²SCAN": 0.01}, {"member": "Ge_Si–N_i", "note": "It lies on the quasi-cubic site of Si. Its own record has further notes.", "r²SCAN": 0.04}, {"member": "As_Si–N_i", "note": "It lies on the quasi-cubic site of Si. Its own record has further notes. HSE06's, DD-r²SCAN's, HISS's and r²SCAN's rest on an extended curve.", "r²SCAN": 0.09}]}]}